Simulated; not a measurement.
{"formula": "LiLaPu2N4", "space_group": "Cmcm", "property": "magnetic ground state among collinear orders", "method": {"name": "r²SCAN", "program": "dft", "known_error": "On compounds of Ce, Yb and the actinides in our tests, it told rightly whether a magnet has a net moment or is an antiferromagnet in 29 of 41, and gave moments to 30 of 43 that have no magnetic order."}, "notes": ["The moments are spins alone, and a site's is that within a sphere whose radius is about 0.4 of its atom's shortest bond.", "A label such as N1 counts that element's sites, in the structure's order.", "The values with spin–orbit coupling rest on a further run, with no atom moved and the spins started along c. All the others leave it out. A small change in an actinide's spin doesn't show that the coupling matters little.", "A partly filled 5f shell has several states in r²SCAN, and a calculation can end in one that is up to 0.1 eV per atom above the lowest, with another gap and another ranking of the magnetic orders. In our tests, r²SCAN's volumes for metals with moments on plutonium ran from 6% too small to 10% too large.", "The moments on plutonium are the spins alone, without the orbital moment, which opposes the spin and is usually as large or larger. The real moments on plutonium, and their order, may be quite different, and in many such metals they vanish.", "The fillings of the 5f orbitals in these states weren't compared, so some of the difference between them may not be a coupling of the spins.", "DFT can miss strong correlation in the 5f bands of plutonium, so the real states at the Fermi level may be quite different.", "r²SCAN can give a metal moments that are too large, or that the real one lacks, and can choose the wrong order."], "caution": "Some of these results are doubtful; see the notes after them.", "values": {"magnetic_order": "antiferromagnetic", "kind_of_order_is_decided_in_this_method": true, "net_moment_μB_per_formula_unit": 0.0, "site_moments_μB": {"Pu": [3.62, -3.62], "N1": [0.18, -0.18], "N3": [0.15, -0.15]}, "with_spin_orbit": {"sizes_of_spin_moments_μB": {"Pu": 3.4, "N": {"from": 0.0, "to": 0.16}}}, "without_it_on_the_same_k_points": {"sizes_of_spin_moments_μB": {"Pu": 3.61, "N": {"from": 0.01, "to": 0.19}}}, "list_of_orders": [{"order": "the ground state's order (spins opposed in none of the Pu–Pu pairs at 3.30 Å, none at 3.49 Å, all at 4.35 Å and none at 4.81 Å)", "energy_meV_per_magnetic_atom": -3.1}, {"order": "parallel spins", "energy_meV_per_magnetic_atom": 0}, {"order": "spins opposed in all of the Pu–Pu pairs at 3.30 Å, none at 3.49 Å, none at 4.35 Å and all at 4.81 Å", "energy_meV_per_magnetic_atom": 8.4}, {"order": "spins opposed in none of the Pu–Pu pairs at 3.30 Å, half at 3.49 Å, none at 4.35 Å and all at 4.81 Å", "energy_meV_per_magnetic_atom": 13.4}]}, "structure": {"cell": {"a": 3.523, "b": 11.356, "c": 11.372}, "sites": [["Li", "4c", 0, 0.1657, 0.25], ["La", "4c", 0, 0.8964, 0.25], ["Pu", "8f", 0, 0.3685, 0.5577], ["N", "4a", 0, 0, 0], ["N", "4c", 0, 0.5612, 0.25], ["N", "8f", 0, 0.266, 0.1106]], "relaxed_in": "r²SCAN", "starting_structure": "a calculated one from the Alexandria database"}, "ground_state": {"method": "r²SCAN", "program": "dft", "energy_above_hull_meV_per_atom": 0}, "notes_on_the_results": {"notes": ["By their coarse meshes of k-points, the list's energies can be several meV off.", "Spins are parallel out to 3.52 Å, and opposed in all of the Pu–Pu pairs at 4.37 Å and in none at 4.80 Å. The spins form (001) layers 1.3 to 4.4 Å apart, two up and two down. The pairs that N bridges at over 140° are Pu–N–Pu at 4.80 Å (180°), all parallel.", "This is the lowest state found from 13 collinear starts. The list's distances and energies, per Pu, are from rougher runs with fewer k-points, on the structure relaxed from parallel spins. With the two compared states relaxed and with the full k-points, this state lies 20 meV per Pu below parallel spins. The list leaves out further states, from +19.1 up.", "The ground state's bands, in r²SCAN, touch or overlap only slightly, and that functional can close a real gap.", "Spin–orbit coupling takes the ground state's density of states at the Fermi level from 0.04 to 0.15 per eV per atom."]}}